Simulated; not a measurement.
{"formula": "FePd2Pt", "space_group": "P2_1/m", "property": "plasma frequency and Fermi velocity", "method": {"name": "r²SCAN", "program": "The DFT code and BoltzTraP2 26.3.1", "known_error": "In our tests on 28 metals, its plasma frequencies missed the measured ones by 13% in the median and were mostly too high, most of all in the magnets Fe and FeSn, at 1.7 and 2.6 times the measured."}, "notes": ["BoltzTraP2 interpolated the bands from 3413 irreducible k-points. The sums over the Fermi surface are at 300 K, without spin–orbit coupling. The plasma frequency is Drude's, unscreened. All electrons are taken to have one mean free path λ, which isn't calculated. Correlations that make electrons heavier are left out.", "These are the figures of the magnetic order that is given, and can change much with that order.", "The remaining notes are on the crystal's structure and ground state.", "r²SCAN puts the magnetic metals Cr, Fe and Co too low in energy beside many of their compounds, so one that has been made can seem unstable, most of all where that element is among its competing phases.", "r²SCAN can give a metal moments that are too large, or that the real one lacks, and can choose the wrong order."], "structure": {"cell": {"a": 5.454, "b": 3.871, "c": 5.51, "beta": 93.41}, "sites": [["Fe", "2e", 0.1454, 0.25, 0.3581], ["Pd", "2e", 0.1127, 0.25, 0.8602], ["Pd", "2e", 0.6229, 0.25, 0.8768], ["Pt", "2e", 0.6521, 0.25, 0.3903]], "relaxed_in": "r²SCAN", "starting_structure": "a calculated one from the Alexandria database"}, "values": {"plasma_frequency_eV": 5.59, "rms_fermi_velocity_1e5_m_per_s": 5.6, "resistivity_times_mean_free_path_1e-16_ohm_m2": 10.6, "lowest_plasma_frequency_eV": 5.56, "highest_plasma_frequency_eV": 5.63, "resistivity_times_mean_free_path_along_best_axis_1e-16_ohm_m2": 10.5, "resistivity_times_mean_free_path_along_worst_axis_1e-16_ohm_m2": 10.7, "spin_polarisation_of_current_percent": 45}, "ground_state": {"method": "r²SCAN", "program": "dft", "energy_above_hull_meV_per_atom": 6, "magnetic_order": "ferromagnetic"}, "notes_on_the_results": {"notes": ["The plasma frequency is 5.63 eV at 5° from c, 5.59 along b and 5.56 at 5° from the normal to the bc plane, with a root mean square of 5.59.", "The resistivity times λ is 10.5 × 10⁻¹⁶ Ω m² at 16° from the normal to the bc plane and 10.7 across that direction, with a harmonic mean of 10.6.", "The mean plasma frequency is 4.75 eV for the majority spin and 2.94 eV for the minority spin, which add in squares. In these sums the two spins have 0.13 and 0.42 states per eV and atom, with root-mean-square velocities of 9.79 and 3.38 × 10⁵ m/s. With one relaxation time, the current's spin polarisation is 45%, in favour of the majority spin."]}, "run_times": {"this_property": ["r²SCAN single point with band energies, 17 runs (8 atoms, 756 k-points, spin-polarised): from 19 s (bands at 237 k-points) to 58 s (bands at 414 k-points) on 16 vCPUs, summing to 9.6 min.", "BoltzTraP2, band interpolation and Boltzmann transport, 3 runs (8 atoms, 14 bands): from 33 s (172 irreducible k-points) to 48 s (1,242 irreducible k-points) on 4 vCPUs (Intel Xeon), summing to 1.9 min.", "BoltzTraP2, band interpolation and Boltzmann transport (8 atoms, 14 bands, 3,413 irreducible k-points): 77 s on 32 vCPUs (AMD EPYC).", "Together these used 3.4 vCPU-hours."]}}